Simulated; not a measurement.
{"formula": "K2AmTe3O12", "space_group": "R-3m", "property": "altermagnetism and spin splitting", "method": {"name": "r²SCAN", "program": "dft", "known_error": "Its classing of a given order agreed with a second analysis for all 137 antiferromagnets in our tests, so it is as sure as the calculated order and structure."}, "notes": ["The values leave out spin–orbit coupling.", "The remaining notes are on the crystal's structure and ground state.", "Nearly all the compounds of Am from which the hull is built are copies of like elements' compounds, so a missing competing phase is likelier than usual.", "A partly filled 5f shell has several states in r²SCAN, and a calculation can end in one that is up to 0.1 eV per atom above the lowest, with another gap and another ranking of the magnetic orders. In our tests against measurement, r²SCAN bound trivalent americium too weakly, by about 0.8 eV for each Am atom, and tetravalent by 0.4. So it can make americium divalent where it really isn't.", "The moments on americium are the spins alone, without the orbital moment, which opposes the spin and is usually as large or larger. The real moments on americium, and their order, may be quite different, or they may vanish.", "r²SCAN puts the filled 5f levels of americium too high and the empty ones too low, so the real gap may be much wider than r²SCAN's, as it was by 1.5 to 2 eV in our tests of three dioxides.", "With spin–orbit coupling a gap in r²SCAN is usually too narrow, so it needn't be nearer the real one than the gap without.", "r²SCAN can choose the wrong magnetic order, or give one to a crystal that really has none."], "caution": "The crystal's structure or ground state is in some doubt; see the notes after the results.", "structure": {"cell": {"a": 7.244, "c": 19.11}, "sites": [["K", "6c", 0, 0, 0.395], ["Am", "3a", 0, 0, 0], ["Te", "9d", 0.5, 0, 0.5], ["O", "18h", 0.1327, 0.8673, 0.1848], ["O", "18h", 0.1375, 0.8625, 0.9297]], "relaxed_in": "r²SCAN", "starting_structure": "a guess, made by putting other elements into another crystal's structure, with its cell estimated from like compounds, by learned potentials and a fit to DFT's volumes"}, "values": {"is_altermagnet": false, "largest_spin_moment_within_a_sphere_μB": 4.55}, "ground_state": {"method": "r²SCAN", "program": "dft", "energy_above_hull_meV_per_atom": 0, "magnetic_order": "antiferromagnetic"}, "notes_on_the_results": {"notes": ["In the calculated order, spins are opposed in 2/3 of the Am–Am pairs at 7.24 Å and in 2/3 at 7.62 Å. The real crystal's pattern can be another.", "It isn't an altermagnet, since a translation takes one spin's atoms to the other's, which makes the two spins' bands the same at every k-point. None of the orders that were searched is one.", "The remaining notes are on the crystal's structure and ground state.", "The ground state's band edges weren't searched for again with spin–orbit coupling, so its gap with that may be too wide."]}}